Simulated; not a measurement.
{"formula": "LiBa3N", "space_group": "P6_3/mmc", "property": "a calculation that gave no result", "of": {"calculation": "a slab", "settings": {"faces": 3, "most_electrons": 2100, "hybrid_electrons": 1200, "states": true, "thickness": 12, "hybrid": false}, "face": "(1 0 -1 1)", "cut": "2 of 2"}, "method": {"name": "a slab, for the crystal as relaxed in r²SCAN+rVV10", "program": "dft"}, "caution": "The crystal's structure or ground state is in some doubt; see the notes after the results.", "structure": {"cell": {"a": 8.215, "c": 6.851}, "sites": [["Li", "2c", "1/3", "2/3", 0.25], ["Ba", "6h", 0.8531, 0.7062, 0.25], ["N", "2a", 0, 0, 0]], "relaxed_in": "r²SCAN+rVV10", "starting_structure": "a calculated one from the Materials Project"}, "ground_state": {"method": "r²SCAN+rVV10", "program": "dft", "energy_above_hull_meV_per_atom": 0, "magnetic_order": "ferromagnetic", "kind_of_order_is_decided_in_this_method": false}, "notes_on_the_results": {"notes": ["The slab of (1 0 -1 1) gave no values. A run needed more time or memory than it was given.", "The remaining notes are on the crystal's structure and ground state.", "The magnetic order is undecided, since a rougher run with opposed spins, which are slight within the atomic spheres, ended near or below parallel spins and wasn't followed up. DFT often gives a metal weak moments that the real one lacks, so this one's may not be real."]}, "run_times": {"this_calculation": ["The learned potential PET-OMat, first guess at the structure, which DFT may not use (10 atoms): 8 s on 4 vCPUs (AMD EPYC).", "The learned potential PET-OMat, screening and relaxations of candidate slabs, 3 runs (at most 96 atoms): from 50 s (1 face) to 2.8 min (12 faces) on 16 vCPUs, summing to 5.3 min.", "r²SCAN+rVV10 relaxation in a fixed cell, 3 runs (spin-polarised, cell with vacuum): from 2.1 min (30 atoms, 18 k-points, 5 steps) to 11 min (30 atoms, 25 k-points, 7 steps) on 16 vCPUs (AMD EPYC), summing to 15 min.", "r²SCAN+rVV10 relaxation in a fixed cell (60 atoms, 12 k-points, spin-polarised, cell with vacuum, 13 steps): 29 min on 32 vCPUs (AMD EPYC).", "r²SCAN+rVV10 single point, 6 runs (spin-polarised): from 54 s (10 atoms, 512 k-points) to 10 min (30 atoms, 49 k-points, cell with vacuum) on 16 vCPUs (AMD EPYC), summing to 18 min.", "r²SCAN+rVV10 single point, with its SCF unconverged, 2 runs (60 atoms, 24 k-points, spin-polarised, cell with vacuum): 78 min to 2.6 h each on 32 vCPUs (AMD EPYC).", "r²SCAN+rVV10 single point, out of memory (60 atoms, 24 k-points, spin-polarised, cell with vacuum): 9 s on 32 vCPUs (AMD EPYC).", "Together these used 152 vCPU-hours."]}}